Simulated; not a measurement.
{"formula": "Sr2MgPuS5", "space_group": "Cmc2_1", "property": "magnetic ground state among collinear orders", "method": {"name": "r²SCAN", "program": "dft", "known_error": "On compounds of Ce, Yb and the actinides in our tests, it told rightly whether a magnet has a net moment or is an antiferromagnet in 29 of 41, and gave moments to 30 of 43 that have no magnetic order."}, "notes": ["The moments are spins alone, and a site's is that within a sphere whose radius is about 0.4 of its atom's shortest bond.", "A label such as S1 counts that element's sites, in the structure's order.", "The values with spin–orbit coupling rest on a further run, with no atom moved and the spins started along c. All the others leave it out. A small change in an actinide's spin doesn't show that the coupling matters little.", "A partly filled 5f shell has several states in r²SCAN, and a calculation can end in one that is up to 0.1 eV per atom above the lowest, with another gap and another ranking of the magnetic orders.", "The moments on plutonium are the spins alone, without the orbital moment, which opposes the spin and is usually as large or larger. The real moments on plutonium, and their order, may be quite different, or they may vanish. With five 5f electrons plutonium's real moment is about 1 μB at most, and with six it is zero, so a larger spin here doesn't mean a larger real moment.", "r²SCAN puts the filled 5f levels of plutonium too high and the empty ones too low, so the real gap may be much wider than r²SCAN's.", "With spin–orbit coupling a gap in r²SCAN is usually too narrow, so it needn't be nearer the real one than the gap without."], "caution": "Some of these results are doubtful; see the notes after them.", "structure": {"cell": {"a": 4.102, "b": 16.947, "c": 12.643}, "sites": [["Sr", "4a", 0, 0.1016, 0], ["Sr", "4a", 0, 0.1277, 0.3803], ["Mg", "4a", 0, 0.473, 0.2245], ["Pu", "4a", 0, 0.2139, 0.6685], ["S", "4a", 0, 0.0587, 0.6301], ["S", "4a", 0, 0.2792, 0.0262], ["S", "4a", 0, 0.3047, 0.305], ["S", "4a", 0, 0.3713, 0.6832], ["S", "4a", 0, 0.4972, 0.9083]], "relaxed_in": "r²SCAN", "starting_structure": "a calculated one from the Alexandria database"}, "values": {"magnetic_order": "ferromagnetic", "kind_of_order_is_decided_in_this_method": false, "net_moment_μB_per_formula_unit": 4.0, "magnetisation_T": 0.21, "site_moments_μB": {"Pu": 4.02, "S1": -0.05, "S2": -0.08, "S3": -0.08, "S4": -0.05}, "with_spin_orbit": {"sizes_of_spin_moments_μB": {"Pu": 3.81}, "net_spin_moment_μB_per_formula_unit": 3.86}, "without_it_on_the_same_k_points": {"sizes_of_spin_moments_μB": {"Pu": 4.02}, "net_spin_moment_μB_per_formula_unit": 4.0}, "list_of_orders": [{"order": "spins opposed in none of the Pu–Pu pairs at 4.10 Å, half at 6.76 Å and none at 8.72 Å", "energy_meV_per_magnetic_atom": -34}, {"order": "spins opposed in none of the Pu–Pu pairs at 4.10 Å, all at 6.76 Å and none at 8.72 Å", "energy_meV_per_magnetic_atom": -34}, {"order": "spins opposed in none of the Pu–Pu pairs at 4.10 Å, all at 6.76 Å and all at 8.72 Å", "energy_meV_per_magnetic_atom": -33}, {"order": "spins opposed in none of the Pu–Pu pairs at 4.10 Å, half at 6.76 Å and all at 8.72 Å", "energy_meV_per_magnetic_atom": -33}, {"order": "parallel spins", "energy_meV_per_magnetic_atom": 0}, {"order": "spins opposed in all of the Pu–Pu pairs at 4.10 Å, half at 6.76 Å and half at 8.72 Å", "energy_meV_per_magnetic_atom": 8.1}]}, "ground_state": {"method": "r²SCAN", "program": "dft", "energy_above_hull_meV_per_atom": 38}, "notes_on_the_results": {"notes": ["By their coarse meshes of k-points, the list's energies can be several meV off.", "The magnetic order is undecided, since the lowest states are too close to rank with confidence. One of them has opposed spins and no net moment, and the values are for another.", "This is the lowest state found from seven collinear starts. The list's distances and energies, per Pu, are from rougher runs with fewer k-points, on the structure relaxed from parallel spins. With the full k-points, and relaxed only where that promised a gain, the best other state lies 0.1 meV per Pu higher. The list leaves out further states, from −33 up.", "The rougher runs and the final ones disagree by far more than their k-points explain, so they probably reached different fillings of the orbitals. So the differences from parallel spins in the list aren't couplings of the spins, and the order is in doubt."]}}